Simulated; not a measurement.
{"formula": "C8H12CuN6O4", "space_group": "P-1", "property": "magnetic ground state among collinear orders", "method": {"name": "r²SCAN+rVV10", "program": "dft", "known_error": "On insulators without a U in our tests, it told rightly whether a magnet has a net moment or is an antiferromagnet in 124 of 135, missed measured ordered moments by 0.4 μB on average, and gave an order to 9 of 22 that really have none. Its competing phases and elements may have used any of our builds. Put on one zero, their energies agreed within 0.13 meV per atom in nine of ten, but about one magnetic run in fifty ended in another state."}, "notes": ["The moments are spins alone, and a site's is that within a sphere whose radius is about 0.4 of its atom's shortest bond.", "A label such as O2 counts that element's sites, in the structure's order.", "Without a U, the gap in r²SCAN+rVV10 of a compound with moments on an open d shell can be several times too narrow."], "caution": "Some of these results are doubtful; see the notes after them.", "values": {"magnetic_order": "ferromagnetic", "kind_of_order_is_decided_in_this_method": false, "net_moment_μB_per_formula_unit": 1.0, "magnetisation_T": 0.04, "site_moments_μB": {"Cu": 0.61, "O2": 0.07, "O3": 0.08, "N2": 0.04, "N4": 0.04}, "list_of_orders": [{"order": "spins opposed in none of the Cu–Cu pairs at 3.60 Å, all at 6.40 Å, none at 7.88 Å and all at 7.92 Å", "energy_meV_per_magnetic_atom": -0.2}, {"order": "spins opposed in none of the Cu–Cu pairs at 3.60 Å, all at 6.40 Å, none at 7.88 Å and none at 7.92 Å", "energy_meV_per_magnetic_atom": -0.2}, {"order": "spins opposed in none of the Cu–Cu pairs at 3.60 Å, all at 6.40 Å, all at 7.88 Å and all at 7.92 Å", "energy_meV_per_magnetic_atom": -0.2}, {"order": "spins opposed in none of the Cu–Cu pairs at 3.60 Å, all at 6.40 Å, all at 7.88 Å and none at 7.92 Å", "energy_meV_per_magnetic_atom": -0.2}, {"order": "parallel spins", "energy_meV_per_magnetic_atom": 0}, {"order": "spins opposed in all of the Cu–Cu pairs at 3.60 Å, none at 6.40 Å, all at 7.88 Å and all at 7.92 Å", "energy_meV_per_magnetic_atom": 0.5}]}, "structure": {"cell": {"a": 7.758, "b": 8.122, "c": 9.757, "alpha": 83.43, "beta": 77.97, "gamma": 78.54}, "sites": [["Cu", "2i", 0.1849, 0.4224, 0.365], ["C", "2i", 0.0718, 0.4045, 0.8133], ["C", "2i", 0.0833, 0.7308, 0.011], ["C", "2i", 0.1936, 0.6481, 0.0986], ["C", "2i", 0.207, 0.1299, 0.5843], ["C", "2i", 0.2463, 0.2399, 0.9864], ["C", "2i", 0.32, 0.0461, 0.6694], ["C", "2i", 0.3767, 0.9201, 0.2931], ["C", "2i", 0.4403, 0.2501, 0.5416], ["O", "2i", 0.0089, 0.8114, 0.6932], ["O", "2i", 0.0638, 0.6218, 0.5499], ["O", "2i", 0.4187, 0.5056, 0.3082], ["O", "2i", 0.4982, 0.2985, 0.1804], ["N", "2i", 0.0839, 0.3045, 0.9316], ["N", "2i", 0.0954, 0.5638, 0.2086], ["N", "2i", 0.1179, 0.7379, 0.5999], ["N", "2i", 0.2838, 0.257, 0.5042], ["N", "2i", 0.4596, 0.5801, 0.7788], ["N", "2i", 0.4666, 0.1245, 0.6414], ["H", "2i", 0.0784, 0.1062, 0.5758], ["H", "2i", 0.1077, 0.8049, 0.9125], ["H", "2i", 0.185, 0.4513, 0.7485], ["H", "2i", 0.2192, 0.251, 0.0992], ["H", "2i", 0.294, 0.1078, 0.9647], ["H", "2i", 0.2737, 0.8528, 0.3526], ["H", "2i", 0.3132, 0.937, 0.7427], ["H", "2i", 0.3353, 0.6413, 0.0877], ["H", "2i", 0.3283, 0.0552, 0.2935], ["H", "2i", 0.347, 0.3149, 0.936], ["H", "2i", 0.4104, 0.8836, 0.1853], ["H", "2i", 0.4634, 0.6698, 0.5006]], "relaxed_in": "r²SCAN+rVV10", "starting_structure": "a measured one from the Crystallography Open Database"}, "ground_state": {"method": "r²SCAN+rVV10", "program": "dft", "energy_above_hull_meV_per_atom": 384}, "notes_on_the_results": {"notes": ["By their coarse meshes of k-points, the list's energies can be several meV off.", "The lowest orders that were compared lie within 1 meV per magnetic atom of each other, so in this method the crystal would order only below about 10 K, if at all, unless other pairs of spins couple more strongly.", "Its volume ends 8% smaller than in the measured structure from which it began. The calculation leaves out thermal and zero-point expansion.", "The magnetic order is undecided, since the lowest states are too close to rank with confidence. One of them has opposed spins and no net moment, and the values are for another.", "No state is clearly lower than this one, of those found from 17 collinear starts. The list's distances and energies, per Cu, are from rougher runs with fewer k-points, on the structure relaxed from parallel spins. With the full k-points, and relaxed only where that promised a gain, the best other state lies 0.2 meV per Cu lower. That is so slight that parallel spins are shown by convention. The gap depends on the order: in r²SCAN+rVV10 and on the same k-points, another state, with opposed spins and no net moment, has a gap that is 0.09 eV wider. The list leaves out further states, from 0.0 up."]}}